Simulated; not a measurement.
{"formula": "BiScO3", "space_group": "R3c", "property": "point defect", "of": {"defect": "Zr on Sc's site"}, "method": {"name": "r²SCAN supercell at one k-point, searched from several starting structures in PBEsol, corrected for its size, and set against HSE06's band edges", "program": "VASP 6.6.1, with our DFT code for the band edges and the permittivity, and pydefect 0.10.1 for the correction"}, "notes": ["Charges from +1 to −1 were calculated, in a supercell of 60 atoms whose images lie 10.0 Å apart. There, at one mean-value k-point, away from Γ, VASP relaxed eleven defect structures with PBEsol, and then, with r²SCAN, the best at each charge that the defect held. A relaxation stops, often at its first step in the second functional, once it is predicted to gain under 4 meV more in the first or 8 meV in the second, and that gain is counted. One that runs out of steps may have up to 50 meV left. The size correction (after Kumagai and Oba) uses a static permittivity of 26 to 40 by axis.", "Where Zr has a partly filled d or f shell, its levels are less sure, since r²SCAN misplaces such a shell.", "Each charge's spin was chosen at a k-point that splits degenerate levels, and in PBEsol unless another came close there, so a higher one may be the true one. Only the nearest neighbours are listed, so longer bonds may be left out. In such a compound of Bi, HSE06's gap may be too wide as well as too narrow, and the levels' depths err with it. The edges' error also passes into the formation energies of charged states, and of those with a shallow or localised carrier.", "The remaining notes are on the crystal's structure and ground state.", "With spin–orbit coupling a gap in r²SCAN is usually too narrow, so it needn't be nearer the real one than the gap without."], "caution": "Some of these results are doubtful; see the notes after them.", "structure": {"cell": {"a": 5.756, "c": 14.423}, "sites": [["Bi", "6a", 0, 0, 0], ["Sc", "6a", 0, 0, 0.2148], ["O", "18b", 0.1013, 0.359, 0.2772]], "relaxed_in": "r²SCAN", "starting_structure": "a calculated one from the Materials Project"}, "values": {"host_band_gap_eV": 4.29, "stable_charges": [1, -1], "further_charges_may_be_stable": true, "transition_levels": [{"charges": "+1/-1", "above_valence_band_eV": 3.59, "below_conduction_band_eV": 0.7}], "formation_energy_with_fermi_level_at_valence_band_top_eV": {"+1": -2.21, "-1": 4.96}, "formation_energy_with_fermi_level_in_mid_gap_eV": -0.07, "growth_for_these_energies": {"favours_the_defect": "most", "chemical_potentials_from_elements_at_0_K_eV": {"Zr": -6.95, "Sc": -6.43}, "in_equilibrium_with": ["the phases into which the crystal would decompose, in its place", "elemental Bi", "solid Bi₂O₃ from the Materials Project", "solid Sc₂O₃ from the Materials Project", "solid ZrO₂ from the Materials Project"]}}, "ground_state": {"method": "r²SCAN", "program": "our DFT code", "energy_above_hull_meV_per_atom": 27, "magnetic_order": "none"}, "notes_on_the_results": {"notes": ["Aligned by the mean electrostatic potential, HSE06's valence-band top lies 0.51 eV below r²SCAN's, and its conduction-band bottom 0.20 eV above r²SCAN's, whose gap is 3.58 eV with the supercell's settings. These values leave out spin–orbit coupling, which narrows the ground state's gap by 0.46 eV. Unless it is said below, a deep level stays put while those edges move, so its depth changes by that edge's shift.", "The level (+1/−1) takes more than one electron at once, but there the charge 0 lies 0.04 eV higher with its electron self-trapped (and its self-interaction taken out), so near that a negative U isn't shown.", "At a charge of +1, it has 6 O at 2.05 to 2.18 Å, where Sc had 6 O at 2.05 to 2.19 Å. At a charge of −1, it has 6 O at 2.06 to 2.22 Å, where Sc had 6 O at 2.05 to 2.19 Å, and lies 0.3 Å off the site, and one Bi atom has moved 0.7 Å away from the defect's site.", "These energies put the crystal 27 meV per atom above its competing phases of other formulas, which is within the functional's error, so it is taken as level with them, which narrows the chemical potentials' range or fixes them.", "The following capture's numbers are only for information, and aren't settled, since one of its two states is never stable. At a charge of 0 the defect can capture a hole from the valence-band top, which frees 3.63 eV. The atoms then move, by 8.6 amu^½ Å in mass-weighted distance, and give 1.67 eV to phonons, so the emission peaks at 1.95 eV. Of that relaxation, 0.31 eV is the correction for the cell's size, mostly for the ions' polarisation beyond it. The motion and its forces are only those within the cell. By the forces that set off that motion, the phonons' mean energy is 29 meV, and so the Huang–Rhys factor is 57. That makes the band 0.52 eV wide at half its height in the cold, and 0.73 eV at 300 K. The two states' parabolas cross 0.57 eV up, which is the classical barrier to capture without light. Any error in HSE06's gap passes into these energies. This capture is at the level (+1/0), 3.63 eV above the valence-band top and 0.66 eV below the conduction-band bottom. That isn't among the levels above, since the state at a charge of 0 misses being stable by 0.04 eV where it comes nearest. In that state the electron traps itself. 61% of its orbital is on one Bi. The Bi's 6 bonds to O, of 2.26 to 2.57 Å, change by between −0.20 and +0.78 Å. The Bi moves 0.68 Å relative to those neighbours.", "With the Fermi level at the valence-band top, the formation energy is 1.41 eV at a charge of 0. By these runs that charge is never stable.", "O₂ is taken as no richer than at 1000 K and 1 bar, and all else is at 0 K. With the Fermi level less than 2.21 eV above the valence-band top its energy is below zero, so it would form until it had pushed the Fermi level back.", "Another form of this crystal is 2 meV per atom lower, so this one may be unstable to a distortion that this supercell can't hold.", "The remaining notes are on the crystal's structure and ground state.", "Without spin–orbit coupling, a wide gap in r²SCAN of an oxide of Bi is typically within about 10% of the measured edge of absorption."], "on_the_method": {"known_error": "Twenty donors' levels were 0.15 eV from measured ones on average, but the seven deeper than 0.1 eV were 0.4 off and the worst 1.4; formation energies were 0.5 eV off for Schottky and Frenkel pairs, nearly all in halides, and a like calculation of neutral oxygen vacancies was 0.8 eV off."}}, "run_times": {"this_property": ["Our DFT code, r²SCAN single point (10 atoms, 4×4×4 k-mesh): 10 s on 4 vCPUs (Intel Xeon).", "Our DFT code, HSE06 single point with band energies (10 atoms, 50 k-points, bands at 4 k-points): 23 s on 16 vCPUs (AMD EPYC).", "Our DFT code, r²SCAN single point with band energies (10 atoms, 5×5×5 k-mesh, bands at 4 k-points): 6 s on 4 vCPUs (AMD EPYC 9R45).", "Our DFT code, r²SCAN DFPT Γ-point phonons, permittivity and Born charges with their ground state (10 atoms, 4×4×4 k-mesh, further k-points of its own for the field's response): 18 s on 16 vCPUs (AMD EPYC).", "pydefect, finite-size charge corrections, 19 runs: 2 to 4 s each on 4 vCPUs, summing to 48 s.", "Its runs, timed or not, include those on the perfect crystal, and any on an element, but not those behind its hull of competing phases."]}}